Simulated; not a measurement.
{"formula": "HfTi3P2", "space_group": "I4mm", "property": "vacancy", "of": {"defect": "Hf vacancy", "ends_as": "Ti on Hf's site beside a vacancy of Ti", "charge": 0}, "method": {"name": "r²SCAN supercell, relaxed in a fixed cell", "program": "dft", "known_error": "In 25 pure metals the vacancy's energy was 0.3 eV from the measured one on average and up to 1.1 eV off; no alloy or metallic compound was checked, and of magnetic compounds only two oxides, whose O vacancies were 0.3 and 0.9 eV too high."}, "notes": ["It is in a supercell of 54 atoms that repeats every 10.4 Å.", "In the compound the chemical potential of Hf is at most its element's, and wherever it is lower, the vacancy costs less by as much.", "The values leave out spin–orbit coupling."], "structure": {"cell": {"a": 3.622, "c": 14.073}, "sites": [["Hf", "2a", 0, 0, 0], ["Ti", "2a", 0, 0, 0.3591], ["Ti", "4b", 0, 0.5, 0.183], ["P", "2a", 0, 0, 0.5485], ["P", "2a", 0, 0, 0.8141]], "relaxed_in": "r²SCAN", "starting_structure": "a calculated one, made by putting other elements into a structure from the Materials Project or the Crystallography Open Database and relaxing it with the learned potential PET-OMat"}, "values": {"formation_energy_with_its_atom_put_in_its_element_eV": 1.25, "the_same_with_no_atom_moved_eV": 3.68, "element_as": "hcp Hf (space group P6_3/mmc)", "change_of_net_moment_muB": 0.3}, "ground_state": {"method": "r²SCAN", "program": "dft", "energy_above_hull_meV_per_atom": 30, "magnetic_order": "none"}, "notes_on_the_results": {"notes": ["Relaxing moves the nearest atoms: 5 P by 0.05 Å inwards on average. One Ti atom moves into the empty site and leaves its own, so the defect is an antisite beside a vacancy of Ti. The distances that shorten by 0.4 Å or more, to under 3.6 Å, are 1 P–Ti from 5.50 to 2.56 Å, 2 P–Ti from 4.47 to 2.59 Å, 1 Ti–Ti from 3.62 to 3.14 Å, 2 Ti–Ti from 6.10 to 3.20 Å and 2 Ti–Ti from 4.90 to 3.25 Å.", "Some of its spins oppose each other, with up to 0.3 μB on one atom.", "A learned potential (PET-OMat) gave DFT its first guess, and found no other low minimum by pushing the atoms around this vacancy. The potential also relaxed nearby atoms of other elements into the empty site. Only its lowest result was a further starting structure for DFT, with one Ti moved in from 3.1 Å away. That led to the lowest form. A form with the site still empty could persist behind a barrier, which wasn't calculated. Such a search can miss a still lower form. Also relaxed: the same site from its first guess, 2.34 eV higher (its largest move is P's 0.05 Å)."]}, "run_times": {"this_property": ["The learned potential PET-OMat, relaxations of a supercell with a vacancy (53 atoms, 1 defect position): 27 s on 16 vCPUs (AMD EPYC).", "r²SCAN relaxation in a fixed cell (53 atoms, 3×3×3 k-mesh, 5 steps): 24 s on 16 vCPUs (AMD EPYC).", "r²SCAN single point, 4 runs (53 atoms): from 27 s (3×3×3 k-mesh) to 1.8 min (192 k-points) on 16 vCPUs, summing to 3.8 min.", "r²SCAN single point, 2 runs (6 atoms): 8 s (243 k-points) and 21 s (1,728 k-points) on 4 vCPUs (Intel Xeon).", "r²SCAN relaxation in a fixed cell, 2 runs (3×3×3 k-mesh): 4.0 min (54 atoms, 5 steps) and 8.6 min (53 atoms, 4 steps) on 4 vCPUs (Intel Xeon).", "r²SCAN relaxation in a fixed cell (53 atoms, 3×3×3 k-mesh, spin-polarised, 4 steps): 2.9 min on 16 vCPUs (Intel Xeon).", "r²SCAN single point, 4 runs (53 atoms, 3×3×3 k-mesh, spin-polarised): 16 to 51 min each on 4 vCPUs (Intel Xeon), summing to 2.0 h.", "r²SCAN single point (53 atoms, 192 k-points, spin-polarised): 24 min on 16 vCPUs (Intel Xeon).", "Together these used 17 vCPU-hours.", "Its runs, timed or not, include those on the perfect crystal, but not any shared ones behind its element's energy.", "Besides those, the learned potential PET-OMat, relaxations with an atom of another element moved into the empty site: 8 min on 16 vCPUs (AMD EPYC), for 64 vacancies at once."]}}